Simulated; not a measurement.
{"formula": "LiInS2", "space_group": "Pna2_1", "property": "Seebeck coefficient against doping and temperature", "of": {"carriers": "electrons"}, "method": {"name": "Boltzmann equation at a constant relaxation time, on HSE06's bands with spin–orbit coupling, as our own script fitted them to its levels and r²SCAN's", "program": "The DFT code and BoltzTraP2 26.3.1", "known_error": "In our only tests with gaps over 1 eV in r²SCAN, on three oxides and TiCoSb, whose gaps reach 2.2 eV, it fell short of all 14 measured coefficients, typically by a third. Our checks add no k-points between the lines that a note describes, so a value can occasionally be off by several times what they show, above all where many bands cross near an edge, as in a supercell."}, "notes": ["Each mass is that of one parabolic band with as many electrons and the same conductivity or Seebeck coefficient.", "The values without an axis are for grains of all orientations side by side.", "While one sign of carrier conducts, the coefficient depends on how the relaxation time changes with energy, and not on its length. The second set of values has scattering in proportion to the density of states, which in doped crystals missed measurements by more, nearly always falling short, and sometimes had the wrong sign.", "The highest power factor is sought among the dopings of 10¹⁷ to 10²¹ per cm³ that give the coefficient the carriers' own sign, and leave the Fermi level within 0.5 eV of the gap.", "Doping only moves the Fermi level in the static crystal's bands, which is crude at 10²¹ per cm³. Phonon drag and polarons are left out, and whether the crystal can be so doped or so heated isn't calculated.", "The remaining notes are on the crystal's structure and ground state.", "The gap in r²SCAN is typically 20 to 30% too narrow, by our tests."], "caution": "Some of these results are doubtful; see the notes after them.", "structure": {"cell": {"a": 6.934, "b": 8.095, "c": 6.527}, "sites": [["Li", "4a", 0.0852, 0.1242, 0], ["In", "4a", 0.0812, 0.6256, 0.0019], ["S", "4a", 0.081, 0.6279, 0.3818], ["S", "4a", 0.083, 0.1231, 0.3751]], "relaxed_in": "r²SCAN", "starting_structure": "a measured one from the Crystallography Open Database"}, "values": {"net_doping_per_cm3": [1e+18, 1e+19, 1e+20, 1e+21], "seebeck_coefficient_microvolt_per_K": {"300 K": [-351, -167, -48, null], "600 K": [-443, -250, -93, null], "900 K": [-499, -303, -131, null]}, "seebeck_coefficient_with_scattering_by_density_of_states_microvolt_per_K": {"300 K": [-303, -125, -23, null], "600 K": [-390, -199, -50, null], "900 K": [-440, -246, -76, null]}, "seebeck_coefficient_by_axis_microvolt_per_K": {"a": {"300 K": [-350, -166, -46, null], "600 K": [-440, -247, -89, null], "900 K": [-494, -299, -125, null]}, "b": {"300 K": [-351, -168, -49, null], "600 K": [-444, -251, -94, null], "900 K": [-500, -305, -133, null]}, "c": {"300 K": [-352, -168, -49, null], "600 K": [-444, -251, -94, null], "900 K": [-500, -305, -133, null]}}, "conductivity_over_relaxation_time_1e18_per_ohm_m_s": {"300 K": [0.082, 0.8, 6.9, null], "600 K": [0.077, 0.76, 6.7, null], "900 K": [0.071, 0.7, 6.3, null]}, "conductivity_over_relaxation_time_by_axis_1e18_per_ohm_m_s": {"a": {"300 K": [0.071, 0.7, 5.8, null], "600 K": [0.066, 0.65, 5.6, null], "900 K": [0.06, 0.59, 5.2, null]}, "b": {"300 K": [0.083, 0.82, 7.1, null], "600 K": [0.078, 0.77, 6.9, null], "900 K": [0.073, 0.72, 6.5, null]}, "c": {"300 K": [0.092, 0.9, 7.9, null], "600 K": [0.086, 0.85, 7.6, null], "900 K": [0.081, 0.8, 7.2, null]}}, "fermi_level_above_the_conduction_band_bottom_eV": {"300 K": [-0.04, 0.04, 0.21, null], "600 K": [-0.14, -0.01, 0.2, null], "900 K": [-0.26, -0.07, 0.18, null]}, "conductivity_mass_in_electron_masses": {"300 K": [0.34, 0.35, 0.41, null], "600 K": [0.37, 0.37, 0.42, null], "900 K": [0.4, 0.4, 0.45, null]}, "seebeck_mass_in_electron_masses": {"300 K": [0.33, 0.33, 0.35, null], "600 K": [0.34, 0.34, 0.35, null], "900 K": [0.35, 0.35, 0.36, null]}, "highest_power_factor_over_relaxation_time_1e10_W_per_m_K2_s": {"300 K": 2.3, "600 K": 6.2, "900 K": 11}, "doping_at_that_power_factor_per_cm3": {"300 K": 2e+19, "600 K": 4e+19, "900 K": 8e+19}, "seebeck_coefficient_at_that_power_factor_microvolt_per_K": {"300 K": -136, "600 K": -139, "900 K": -143}, "gap_of_these_bands_eV": 3.3}, "ground_state": {"method": "r²SCAN", "program": "dft", "energy_above_hull_meV_per_atom": 0, "magnetic_order": "none"}, "notes_on_the_results": {"notes": ["The bands are r²SCAN's, corrected by a fit to HSE06's own levels at 36 k-points. Near the edges the fit misses a point that is left out of it by about 2 meV, on average.", "The bands have a gap of 3.30 eV, against a gap of 2.74 eV in r²SCAN with spin–orbit coupling.", "Within 0.3 eV of their bottom, the conduction bands have minima at Γ (one valley).", "The sums count the calculated bands' states within 1.2 eV of the band edges, with BoltzTraP2's limit on the Fermi function's argument (fd._FD_XMAX) set to 60. For the second set, our script finds the mean squared velocity at each energy in bins of 0.005 meV, on up to eight randomly shifted k-meshes.", "BoltzTraP2 interpolated the bands from 295 k-points that symmetry leaves distinct, and misses further points near the edges by about 1 meV. The crystal's lattice planes lie up to 8.1 Å apart, so each k-point near a band edge was put on a line of 12 across the zone, at right angles to those planes. As a check, the sums were repeated with lines of half as many, and with a Fourier series that is smoother from one line to the next, each time with other random shifts. That changes the given tables of Seebeck coefficients and conductivities by 5% or less, with a coefficient's size taken as at least 86 μV/K and at most 500.", "A null Seebeck coefficient at one doping is where the Fermi level would lie over 0.5 eV beyond the gap, which wasn't calculated."]}, "run_times": {"this_property": ["r²SCAN+SOC single point with band energies, 4 runs (16 atoms, 36 k-points): from 16 s (bands at 6 k-points) to 40 s (bands at 54 k-points) on 16 vCPUs (AMD EPYC), summing to 1.8 min.", "Gaussian-process model of a hybrid's correction to the bands, 3 runs: 1 to 2 s each on 4 vCPUs (AMD EPYC), summing to 4 s.", "HSE06+SOC single point with band energies, 2 runs (16 atoms, 12 k-points, light settings): 3.3 min (bands at 12 k-points) and 4.3 min (bands at 18 k-points) on 16 vCPUs (AMD EPYC).", "r²SCAN+SOC single point with band energies, 2 runs (16 atoms, 36 k-points, bands at 104 k-points): 2.1 to 2.2 min each on 16 vCPUs (Intel Xeon).", "BoltzTraP2, band interpolation and Boltzmann transport, 3 runs (16 atoms, 28 bands): from 26 s to 33 s (both of those: 295 irreducible k-points) on 4 vCPUs (AMD EPYC), summing to 90 s.", "BoltzTraP2, band interpolation and search for valleys (16 atoms, 28 bands, 93 irreducible k-points): 4 s on 4 vCPUs (AMD EPYC).", "Together these used 3.8 vCPU-hours."]}}